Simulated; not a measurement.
{"material": "Hf0.5Zr0.5O2 with Er on 6.25% of the cation sites and compensating vacancies on 1.56% of the O sites, as a (111) film at +2% biaxial strain", "series": ["Hf0.5Zr0.5O2 with 2 X on cation sites and 1 anion vacancy, in a cell of 32 formula units, as a (111) film at +2% strain: the element X changes", "Hf0.5Zr0.5O2 with 2 Er on cation sites and 1 anion vacancy, in a cell of 32 formula units, as a (111) film: the strain changes", "Fluorite oxides with 2 Er on cation sites and 1 anion vacancy, in a cell of 32 formula units, as a (111) film at +2% strain: the host changes"], "method": "Plane-wave PAW DFT in our DFT code, with static nuclei, in a neutral periodic cell of 32 formula units, Hf15Zr15Er2O63. Structures were searched with the learned potential PET-MAD, which also proposed the steps, and relaxed on r²SCAN+rVV10's forces at the k-point (¼, ¼, ¼). Values in r²SCAN, PBEsol and LDA are each relaxed again in that functional, on its own lattice, and HSE06's are single points on the r²SCAN+rVV10 structures. Energies, gaps and charges are taken on four k-points that include Γ, after a search for lower electronic states, which also tries spin in the main method, and in the others if the gap is narrow. A gap is between the last filled and the first empty level there, a defect's included. The smooth cutoff is centred at 570 eV, or 510 eV in HSE06. The film is a bulk cell with no surfaces, whose plane is held at this strain from the same composition's stress-free polar phase (positive is tensile). It can stretch and shear out of that plane. The polar phase's long axis is a, its polar and spacer layers alternate along b, and its polar axis is c. Space groups are those of the pure oxides. The starting state was tested for a plateau by relaxing its atoms further, towards 0.001 eV/Å, and then its cell if they moved, and any fall of over 0.5 meV per formula unit was kept. The reversed states and any minimum on a route weren't tested so. The cations are in one fixed quasi-random arrangement. The 4f shell of Er is held in the core. Coordinations are Hoppe's effective ones, with their weighted bond lengths. The dopants' and vacancies' sites aren't searched again in the reversed state, so it can differ in energy. Uniform reversal is a climbing elastic band on which the rows of anions along c are held in step, as is the ions' net shift along a and b. The atoms are otherwise free. A barrier is its top over the starting state. That top wasn't tested for a second unstable direction, so a lower way may lie beside it. The polarisation is half the charge that a reversal moves along c, by Berry phases. Those phases, and the images' and the reversed state's energies, are at (¼, ¼, ¼). The steepest slope is the field along c at which the band's own path would run downhill throughout. Nothing is relaxed in a field, so it only estimates the intrinsic coercive field. Real films switch by nuclei and moving walls, at lower fields. The free path holds no atoms, and its barrier depends on the cell's size. It was searched with PET-MAD, on which its way between the saddles rests. The other methods have only the saddle that is highest in the main one.", "known_errors": ["The checks against measurements give mean differences, for r²SCAN+rVV10 unless another method is named. Our marks were set beforehand. A value's is in brackets, and changes between compositions or stresses have to be within 50% of their size, with 80% going the right way.", "The polarisation by the tetragonal route, against spontaneous ones inferred from Y-doped HfO2 films: 12% off on 3 values (mark 20%). This met our marks.", "That polarisation, against √3 times the remanent one of (111) HfO2 films with Ce, Y or Zr: 2.1 times as large on 5 values (mark 20%); the changes are 46% off; 2 of 2 go the right way. This missed our marks. A remanent value counts only the part of a film that is polar and switches.", "The steepest slope of a uniform reversal's energy against its polarisation, on the route where it's least, against the coercive fields along c of (111) HfO2 films with Ce, Y or Zr: 7.7 times as large on 5 values (mark 50%). This missed our marks. Films switch by nuclei and moving walls.", "Barriers have no measured values. Other dopants weren't checked, nor the effects of vacancies or strain.", "VASP's r²SCAN+rVV10 differs by 4% on 22 barriers (of 74 meV per formula unit on average).", "In undoped crystals, on 24 barriers (of 106 meV per formula unit on average), the differences from the RPA are 5% for r²SCAN+rVV10, 7% for r²SCAN, 5% for PBEsol, 9% for LDA and 12% for HSE06.", "The free path is searched twice, the second time harder, and the lower sound one is kept. ", "Our DFT code warns that the Berry phases' mesh is coarse, but 2×2×4 k-points changed 15 polarisations by 0.3% at most.", "Another quasi-random arrangement of the dopants changed 48 uniform barriers by 11% on average, and 37 meV per formula unit at most."], "starting_state": {"r²SCAN+rVV10": {"a_b_c_A": [5.301, 5.098, 5.124], "angles_deg": [91.4, 91.5, 91.4], "volume_per_cation_site_A3": 34.58, "by_element": {"Er": {"coordination": 6.3, "bond_A": 2.264, "bader_charge_e": 2.21}, "Hf": {"coordination": 6.6, "bond_A": 2.141, "bader_charge_e": 2.73}, "Zr": {"coordination": 6.5, "bond_A": 2.149, "bader_charge_e": 2.69}, "O": {"coordination": 3.3, "bond_A": 2.15, "bader_charge_e": -1.36}}, "mean_anion_shifts_from_fluorite_A": {"tetragonal_along_a": 0.351, "polar_along_c": 0.249, "antipolar_along_c": 0.248}, "mean_stress_in_the_plane_GPa": 6.4}, "gap_eV": {"r²SCAN+rVV10": 3.83, "HSE06": 4.95}}, "uniform_reversal": {"by the tetragonal structure": {"motion": "The threefold oxygens go back through their fluorite sites, and the same layers end polar.", "barrier_meV_per_formula_unit": {"r²SCAN+rVV10": 32.1, "r²SCAN": 31.0, "PBEsol": 30.7, "LDA": 28.5, "HSE06": 33.7}, "polarisation_uC_per_cm2": {"r²SCAN+rVV10": 43.5, "r²SCAN": 41.3, "PBEsol": 44.2, "LDA": 46.5}, "steepest_slope_as_a_field_there_and_back_MV_per_cm": {"r²SCAN+rVV10": [7.5, 7.0], "r²SCAN": [7.0, 5.9], "PBEsol": [7.1, 6.8], "LDA": [6.9, 7.2]}, "reversed_state's_energy_meV_per_formula_unit": {"r²SCAN+rVV10": 9.3, "r²SCAN": 9.0, "PBEsol": 8.7, "LDA": 8.2}, "r²SCAN+rVV10": {"band": "It began as a straight one by the undistorted tetragonal structure, since a band by way of the relaxed tetragonal minimum was higher.", "polarisation_normal_to_the_film_uC_per_cm2": 24.7, "anions'_mean_travel_against_the_cations_A": 0.489, "effective_charge_of_an_anion_over_that_travel_e": -1.95, "images": {"charge_switched_uC_per_cm2": [0.0, 6.3, 12.9, 19.9, 27.2, 37.4, 46.1, 52.5, 61.7, 68.2, 74.8, 81.0, 87.1], "energy_meV_per_formula_unit": [0.0, 4.6, 14.8, 23.8, 24.0, 22.6, 28.1, 31.9, 30.2, 23.2, 14.0, 9.3], "largest_force_left_eV_per_A": 0.04}}, "top": {"r²SCAN+rVV10": {"a_b_c_A": [5.269, 5.114, 5.098], "angles_deg": [91.5, 92.1, 91.5], "volume_per_cation_site_A3": 34.3, "by_element": {"Er": {"coordination": 6.7, "bond_A": 2.262, "bader_charge_e": 2.21}, "Hf": {"coordination": 6.2, "bond_A": 2.125, "bader_charge_e": 2.73}, "Zr": {"coordination": 6.2, "bond_A": 2.14, "bader_charge_e": 2.69}, "O": {"coordination": 3.2, "bond_A": 2.14, "bader_charge_e": -1.36}}, "mean_anion_shifts_from_fluorite_A": {"tetragonal_along_a": 0.303, "polar_along_c": -0.093, "antipolar_along_c": -0.091}, "mean_stress_in_the_plane_GPa": 3.5}, "gap_eV": {"r²SCAN+rVV10": 4.07, "HSE06": 5.18}}}, "with the layers changing roles": {"motion": "The spacer layers turn polar as the polar ones turn into spacers. Halfway is the Pbcn structure, or the tetragonal one where the antipolar shift vanishes.", "barrier_meV_per_formula_unit": {"r²SCAN+rVV10": 28.9, "r²SCAN": 26.9, "HSE06": 28.3}, "polarisation_uC_per_cm2": {"r²SCAN+rVV10": 43.0, "r²SCAN": 40.8, "PBEsol": 43.5, "LDA": 45.8}, "steepest_slope_as_a_field_there_and_back_MV_per_cm": {"LDA": [7.3, 5.4]}, "reversed_state's_energy_meV_per_formula_unit": {"r²SCAN+rVV10": 8.4, "r²SCAN": 6.4, "PBEsol": 8.2, "LDA": 10.6}, "no_field": "In r²SCAN+rVV10, r²SCAN and PBEsol the band takes another way, or is too irregular for one.", "antipolar_shift_near_halfway_A": {"r²SCAN+rVV10": 0.06, "r²SCAN": 0.06, "PBEsol": 0.06, "LDA": 0.04}, "r²SCAN+rVV10": {"polarisation_normal_to_the_film_uC_per_cm2": 24.4, "anions'_mean_travel_against_the_cations_A": 0.484, "effective_charge_of_an_anion_over_that_travel_e": -1.95, "images": {"charge_switched_uC_per_cm2": [0.0, 3.5, -0.1, 2.4, 5.7, 10.2, 16.0, 27.0, 45.1, 61.8, 68.9, 78.4, 86.0], "energy_meV_per_formula_unit": [0.0, 1.9, 0.1, 0.9, 4.0, 11.2, 20.0, 26.9, 23.6, 28.8, 27.2, 16.0, 8.4], "largest_force_left_eV_per_A": 0.07}}, "top": {"r²SCAN+rVV10": {"a_b_c_A": [5.255, 5.127, 5.103], "angles_deg": [91.3, 92.2, 91.6], "volume_per_cation_site_A3": 34.32, "by_element": {"Er": {"coordination": 6.6, "bond_A": 2.267, "bader_charge_e": 2.21}, "Hf": {"coordination": 6.2, "bond_A": 2.123, "bader_charge_e": 2.73}, "Zr": {"coordination": 6.3, "bond_A": 2.143, "bader_charge_e": 2.69}, "O": {"coordination": 3.2, "bond_A": 2.14, "bader_charge_e": -1.36}}, "mean_anion_shifts_from_fluorite_A": {"tetragonal_along_a": 0.302, "polar_along_c": -0.091, "antipolar_along_c": 0.105}, "mean_stress_in_the_plane_GPa": 3.3}, "gap_eV": {"r²SCAN+rVV10": 4.06, "HSE06": 5.19}}}, "across the cation planes": {"motion": "The threefold oxygens go on through a plane of cations, by the Pbcm structure. That moves charge the opposite way to the other two routes.", "barrier_meV_per_formula_unit": {"r²SCAN+rVV10": 160.7, "r²SCAN": 170.9, "PBEsol": 160.8, "LDA": 162.3, "HSE06": 187.6}, "polarisation_uC_per_cm2": {"r²SCAN+rVV10": 69.8, "r²SCAN": 71.4, "PBEsol": 69.6, "LDA": 69.4}, "steepest_slope_as_a_field_there_and_back_MV_per_cm": {"r²SCAN+rVV10": [18.6, 17.3], "r²SCAN": [19.1, 17.7], "PBEsol": [18.8, 17.5], "LDA": [20.3, 18.6]}, "reversed_state's_energy_meV_per_formula_unit": {"r²SCAN+rVV10": -2.8, "r²SCAN": -2.9, "PBEsol": -3.4, "LDA": -3.8}, "r²SCAN+rVV10": {"polarisation_normal_to_the_film_uC_per_cm2": 39.7, "anions'_mean_travel_against_the_cations_A": 0.757, "effective_charge_of_an_anion_over_that_travel_e": -2.02, "images": {"charge_switched_uC_per_cm2": [0.0, 7.9, 17.7, 31.0, 47.3, 68.0, 87.8, 106.4, 120.8, 131.5, 139.6], "energy_meV_per_formula_unit": [0.0, 7.9, 35.6, 88.3, 137.4, 160.3, 140.7, 92.3, 39.9, 6.7, -2.8], "largest_force_left_eV_per_A": 0.07}}, "top": {"r²SCAN+rVV10": {"a_b_c_A": [5.345, 5.04, 5.066], "angles_deg": [92.8, 91.6, 91.5], "volume_per_cation_site_A3": 34.05, "by_element": {"Er": {"coordination": 6.0, "bond_A": 2.269, "bader_charge_e": 2.21}, "Hf": {"coordination": 6.1, "bond_A": 2.124, "bader_charge_e": 2.72}, "Zr": {"coordination": 5.9, "bond_A": 2.134, "bader_charge_e": 2.67}, "O": {"coordination": 3.1, "bond_A": 2.123, "bader_charge_e": -1.35}}, "mean_anion_shifts_from_fluorite_A": {"tetragonal_along_a": 0.344, "polar_along_c": 0.612, "antipolar_along_c": 0.61}, "mean_stress_in_the_plane_GPa": 7.4}, "gap_eV": {"r²SCAN+rVV10": 3.88, "HSE06": 4.91}}}}, "easiest_uniform_route": {"r²SCAN+rVV10": "with the layers changing roles", "r²SCAN": "with the layers changing roles", "LDA": "with the layers changing roles", "HSE06": "with the layers changing roles"}, "lowest_free_path_found": {"search": "PET-MAD relaxed 14 paths, towards 3 reversed states. The one that was kept, by its r²SCAN+rVV10 top, began as the route with the layers changing roles, taken as a moving front. It has 3 high summits in PET-MAD, of which r²SCAN+rVV10 refined 1.", "barrier_meV_per_formula_unit": {"r²SCAN+rVV10": 21.0, "r²SCAN": 19.2, "PBEsol": 18.8, "LDA": 17.1, "HSE06": 20.3}, "r²SCAN+rVV10": {"barrier_eV_per_cell": 0.67, "barrier_over_the_lowest_uniform_one": 0.73, "rows_of_oxygen_at_the_top": {"under a fifth of the way": 0, "on their way": 8, "over four fifths of the way": 8}}, "top": {"r²SCAN+rVV10": {"a_b_c_A": [5.25, 5.125, 5.105], "angles_deg": [91.3, 92.3, 91.6], "volume_per_cation_site_A3": 34.29, "by_element": {"Er": {"coordination": 6.7, "bond_A": 2.274, "bader_charge_e": 2.21}, "Hf": {"coordination": 6.2, "bond_A": 2.121, "bader_charge_e": 2.73}, "Zr": {"coordination": 6.4, "bond_A": 2.143, "bader_charge_e": 2.69}, "O": {"coordination": 3.2, "bond_A": 2.14, "bader_charge_e": -1.36}}, "mean_anion_shifts_from_fluorite_A": {"tetragonal_along_a": 0.306, "polar_along_c": -0.103, "antipolar_along_c": 0.113}, "mean_stress_in_the_plane_GPa": 2.9}, "gap_eV": {"r²SCAN+rVV10": 4.16, "HSE06": 5.29}}}, "changes": {"from": "Hf0.5Zr0.5O2 with Er on 6.25% of the cation sites and compensating vacancies on 1.56% of the O sites, as a (111) film at 0% biaxial strain", "the barrier to uniform reversal by the tetragonal structure, in meV per formula unit": {"r²SCAN+rVV10": -16.0, "r²SCAN": -17.0, "PBEsol": -15.2, "LDA": -13.8, "HSE06": -13.4, "methods_agree_on_the_sign": "yes"}, "the barrier to uniform reversal with the layers changing roles, in meV per formula unit": {"r²SCAN+rVV10": -19.6, "r²SCAN": -20.9, "HSE06": -18.2, "methods_agree_on_the_sign": "yes"}, "the barrier to uniform reversal across the cation planes, in meV per formula unit": {"r²SCAN+rVV10": 11.4, "r²SCAN": 10.7, "PBEsol": 10.0, "LDA": 12.0, "HSE06": 10.6, "methods_agree_on_the_sign": "yes"}, "the barrier on the lowest free path found, in meV per formula unit": {"r²SCAN+rVV10": -21.5, "r²SCAN": -23.4, "PBEsol": -21.3, "LDA": -19.1, "HSE06": -21.1, "methods_agree_on_the_sign": "yes", "note": "The two paths lead to different reversed states, by different routes, which the methods can rank differently."}, "the polarisation that reverses by the tetragonal structure, in μC/cm²": {"r²SCAN+rVV10": -5.5, "r²SCAN": -6.1, "PBEsol": -5.5, "LDA": -5.1, "methods_agree_on_the_sign": "yes"}, "the polarisation that reverses across the cation planes, in μC/cm²": {"r²SCAN+rVV10": 3.3, "r²SCAN": 3.8, "PBEsol": 3.3, "LDA": 3.1, "methods_agree_on_the_sign": "yes"}}, "r²SCAN+rVV10_structure_at_the_top_with_the_layers_changing_roles": {"cell_A": [[10.508, -0.062, -0.179], [-0.224, 10.249, -0.179], [-0.224, -0.062, 10.203]], "fractional_positions": {"Er": "0.0005 0.9949 0.0244; 0.2395 0.5024 0.2766", "Hf": "0.0112 0.9984 0.5250; 0.9948 0.2563 0.7742; 0.0145 0.4937 0.5234; 0.9893 0.7554 0.2784; 0.2594 0.2477 0.5188; 0.2596 0.7490 0.5213; 0.5029 0.2504 0.2811; 0.4904 0.2631 0.7840; 0.5101 0.5218 0.0135; 0.5116 0.4996 0.5231; 0.4933 0.7612 0.2787; 0.7455 0.9837 0.7718; 0.7607 0.2402 0.0101; 0.7595 0.2447 0.5188; 0.7616 0.7434 0.0088", "Zr": "0.9930 0.2534 0.2774; 0.0047 0.5039 0.0189; 0.9958 0.7508 0.7695; 0.2388 0.9913 0.2789; 0.2447 0.9884 0.7723; 0.2353 0.2322 0.0055; 0.2439 0.4946 0.7754; 0.2521 0.7527 0.0252; 0.5011 0.0171 0.0250; 0.5133 0.0031 0.5282; 0.4915 0.7628 0.7783; 0.7419 0.9977 0.2670; 0.7341 0.4970 0.2675; 0.7445 0.4864 0.7688; 0.7564 0.7466 0.5147", "O": "0.1588 0.1113 0.1365; 0.0902 0.1119 0.3810; 0.1736 0.1074 0.6249; 0.1043 0.1238 0.8797; 0.1009 0.3618 0.1411; 0.1429 0.3637 0.4062; 0.1022 0.3671 0.6503; 0.1409 0.3717 0.8947; 0.1578 0.6090 0.1143; 0.0882 0.6162 0.3817; 0.1700 0.6100 0.6270; 0.0935 0.6109 0.8710; 0.1026 0.8571 0.1544; 0.1460 0.8687 0.4045; 0.1016 0.8680 0.6478; 0.1448 0.8666 0.8947; 0.4014 0.1686 0.1223; 0.3454 0.1404 0.3776; 0.4232 0.1408 0.6310; 0.3488 0.1338 0.8766; 0.3985 0.3842 0.3854; 0.3530 0.3801 0.6492; 0.3872 0.3834 0.9134; 0.4055 0.6349 0.1318; 0.3460 0.6541 0.3799; 0.4199 0.6368 0.6274; 0.3504 0.6372 0.8816; 0.3469 0.8888 0.1480; 0.3976 0.8904 0.3985; 0.3543 0.8786 0.6508; 0.3933 0.8866 0.9000; 0.6484 0.1366 0.1383; 0.5971 0.1153 0.3859; 0.6770 0.1036 0.6268; 0.5988 0.1254 0.8817; 0.5585 0.3973 0.1576; 0.6497 0.3666 0.3960; 0.5989 0.3623 0.6462; 0.6406 0.3760 0.9011; 0.6578 0.6277 0.1286; 0.5884 0.6172 0.3815; 0.6712 0.6014 0.6222; 0.6039 0.6265 0.8758; 0.5861 0.8917 0.1526; 0.6479 0.8681 0.3931; 0.6030 0.8640 0.6468; 0.6424 0.8760 0.9023; 0.8951 0.1405 0.1340; 0.8427 0.1373 0.3800; 0.9225 0.1395 0.6244; 0.8500 0.1227 0.8778; 0.8326 0.3840 0.1417; 0.8961 0.3840 0.3963; 0.8543 0.3759 0.6493; 0.8918 0.3666 0.8988; 0.9111 0.6393 0.1258; 0.8358 0.6410 0.3690; 0.9167 0.6345 0.6203; 0.8508 0.6171 0.8833; 0.8415 0.8758 0.1479; 0.8967 0.8835 0.3978; 0.8535 0.8800 0.6451; 0.8854 0.8619 0.8897"}}, "run_times": ["tighter r²SCAN+rVV10 relaxations of the phases in our DFT code, 6 runs (95 atoms): 59 to 121 s each on 8 vCPUs (AMD EPYC 9755, Intel Xeon).", "one route's r²SCAN+rVV10 relaxations and elastic bands in our DFT code, with starts and steps from PET-MAD, 4 runs (95 atoms): 689 to 1,802 s each on 8 vCPUs (AMD EPYC 9755).", "a search for paths with PET-MAD, and its r²SCAN+rVV10 saddles in our DFT code, 2 runs (95 atoms): 1,175 to 1,776 s each on 16 vCPUs (AMD EPYC 9755).", "r²SCAN+rVV10 single points in our DFT code, with a search for lower electronic states and Bader charges (95 atoms): 2,035 s on 8 vCPUs (AMD EPYC 9755).", "the phases, bands and saddle relaxed again in r²SCAN, in our DFT code, with steps from PET-MAD (95 atoms): 2,569 s on 8 vCPUs (AMD EPYC 9755).", "tighter r²SCAN relaxations of the phases in our DFT code (95 atoms): 332 s on 8 vCPUs (AMD EPYC 9755).", "r²SCAN single points in our DFT code, with a search for lower electronic states (95 atoms): 1,041 s on 8 vCPUs (AMD EPYC 9755).", "the phases, bands and saddle relaxed again in PBEsol, in our DFT code, with steps from PET-MAD (95 atoms): 1,411 s on 8 vCPUs (AMD EPYC 9755).", "tighter PBEsol relaxations of the phases in our DFT code (95 atoms): 292 s on 8 vCPUs (AMD EPYC 9755).", "PBEsol single points in our DFT code, with a search for lower electronic states (95 atoms): 520 s on 8 vCPUs (AMD EPYC 9755).", "the phases, bands and saddle relaxed again in LDA, in our DFT code, with steps from PET-MAD (95 atoms): 2,120 s on 8 vCPUs (AMD EPYC 9755).", "tighter LDA relaxations of the phases in our DFT code (95 atoms): 273 s on 8 vCPUs (AMD EPYC 9755).", "LDA single points in our DFT code, with a search for lower electronic states (95 atoms): 469 s on 8 vCPUs (AMD EPYC 9755).", "HSE06 single points in our DFT code, with a search for lower electronic states (95 atoms): 82 s on one H100.", "r²SCAN+rVV10 single points in our DFT code, with a search for lower electronic states and Berry phases (95 atoms): 3,881 s on 8 vCPUs (AMD EPYC 9755).", "r²SCAN single points in our DFT code, with a search for lower electronic states and Berry phases (95 atoms): 2,948 s on 8 vCPUs (AMD EPYC 9755).", "PBEsol single points in our DFT code, with a search for lower electronic states and Berry phases (95 atoms): 1,481 s on 8 vCPUs (AMD EPYC 9755).", "LDA single points in our DFT code, with a search for lower electronic states and Berry phases (95 atoms): 1,342 s on 8 vCPUs (AMD EPYC 9755)."]}